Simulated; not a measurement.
{"material": "amorphous Al₆₀Si₃₂B₈ oxynitride with 50% N", "family": "silicate glasses and oxynitrides", "design": {"base": "Al", "second": "B", "second_percent": 8, "third": "Si", "third_percent": 32, "fourth": null, "fourth_percent": 0, "nitrogen": 50}, "nominal_atomic_percent": {"Al": 25.77, "B": 3.44, "N": 28.52, "O": 28.52, "Si": 13.75}, "method": "One cell of this glass, which learned potentials quenched from the melt and DFT then relaxed. One cell's values scatter about the glass's. Springs kept the hot anions from pairing. So fast a quench leaves more disorder than a real glass has, and the composition may really crystallise or unmix. VASP then calculated the cells in r²SCAN+rVV10 at one k-point, without spin. A learned potential proposes how the ions follow a strain or a field, and directions in which it slides are pinned. That can leave one cell's modulus a fifth too high. The moduli are Voigt's averages, an upper bound. Neighbours are counted within 1.32 times the cation's usual distance to its three nearest anions, and their means are over the cations. The mean bond length averages each kind of bond's median. The formation energy is from the elements' crystals and molecules, with no correction. The electrons' responses are plain r²SCAN's. The spectrum is of independent electrons on a finer mesh, with the empty bands raised by HSE06's shift. Tauc's line is fitted where α is 30,000 to 200,000 per cm, and no gap is given where it ends well below the cells' lowest transitions. The index is at 633 nm, from ε∞ in a finite field, with that spectrum's dispersion.", "check_against_measurements": {"summary": "Against measurements on dense films and bulk glasses of oxides and oxynitrides, this method's mean error, and its root-mean-square error in a change, were: density 1% low and 5% (45 cases); Young's modulus 18% low and 21% (29 cases); index 1% high and 3% (34 cases); dielectric constant κ 3% low and 37% (76 cases); Tauc gap 13% low and 23% (31 cases, and 1 with no value). Over amorphous materials of all sorts, they were 1% high and 2% for 50 bond lengths, and 1% high and 13% for 53 coordination numbers. No formation energy or thermal conductivity was compared.", "properties": {"density": {"bar": "met", "least_change_taken_as_resolved": "12%"}, "Young's modulus": {"bar": "missed, with an error in a change of 21% (23% among films), against a bar of 11% and 64% for predicting no change", "least_change_taken_as_resolved": "26%"}, "refractive index": {"bar": "missed, with an error in a change of 4.1% among films, against a bar of 3.5% and 19% for predicting no change", "least_change_taken_as_resolved": "7%"}, "dielectric constant κ": {"bar": "missed, with an error in a change of 37% (45% among films), against a bar of 15% and 90% for predicting no change", "least_change_taken_as_resolved": "57%"}, "Tauc gap": {"bar": "missed, with an error in a change of 23%, against a bar of 9% and 39% for predicting no change", "least_change_taken_as_resolved": "26%"}, "mean bond length": {"bar": "missed, with an error in a change of 2.7% among films, against a bar of 2% and 22% for predicting no change", "least_change_taken_as_resolved": "4%"}, "mean coordination number": {"bar": "missed, with an error in a change of 13% (15% among films), against a bar of 10% and 69% for predicting no change", "least_change_taken_as_resolved": "17%"}}}, "caution": "Some of these results are doubtful; see the notes after them.", "atoms_in_the_cell": {"Al": 25, "B": 3, "N": 28, "O": 28, "Si": 14}, "density_g_per_cm3": 2.864, "youngs_modulus_gpa": 177.483, "mean_coordination": 4.024, "mean_bond_length_angstrom": 1.775, "formation_energy_ev_per_atom": -2.09, "static_dielectric_constant": 7.402, "refractive_index": 1.824, "tauc_gap_ev": 4.842, "bulk_modulus_gpa": 126.595, "shear_modulus_gpa": 70.077, "electronic_dielectric_constant": 3.246, "hse06_gap_between_levels_at_gamma_ev": 3.687, "failures": [], "structure_from_the_learned_potential": {"cubic_cell_side_angstrom": 10.402, "positions_angstrom": {"Al": [[4.734, 0.668, 5.184], [4.423, 7.33, 9.834], [3.003, 2.479, 3.672], [1.154, 0.532, 0.739], [10.312, 9.085, 7.054], [0.088, 6.014, 2.748], [8.563, 3.813, 8.331], [3.368, 2.77, 6.744], [9.296, 5.151, 0.496], [10.049, 9.264, 2.391], [7.176, 9.976, 3.596], [4.57, 3.002, 0.767], [6.131, 5.42, 5.489], [5.526, 1.111, 2.329], [3.901, 8.08, 4.931], [9.872, 1.294, 3.444], [0.977, 7.738, 4.732], [4.811, 9.321, 7.573], [0.281, 2.543, 9.336], [4.369, 0.064, 10.345], [1.355, 6.535, 10.279], [3.727, 7.06, 2.162], [9.167, 6.316, 6.683], [6.527, 2.096, 7.341], [5.085, 4.254, 3.03]], "B": [[0.768, 4.99, 8.165], [2.788, 3.76, 9.241], [8.704, 3.882, 2.848]], "N": [[1.532, 9.035, 7.955], [2.185, 1.264, 6.858], [2.917, 0.757, 4.194], [8.961, 5.068, 2.361], [3.844, 0.066, 8.684], [3.708, 5.531, 3.172], [9.038, 8.87, 8.502], [6.324, 4.069, 4.303], [6.55, 8.736, 7.249], [1.419, 3.884, 8.741], [0.077, 7.742, 3.118], [8.524, 2.631, 3.292], [2.961, 3.61, 5.134], [3.881, 3.575, 8.36], [7.839, 2.329, 5.999], [0.114, 1.6, 5.122], [0.902, 0.239, 2.593], [2.996, 3.695, 0.264], [4.401, 2.583, 2.549], [4.328, 9.506, 5.867], [6.254, 1.137, 4.071], [6.736, 3.653, 8.3], [5.998, 9.725, 2.196], [9.833, 5.078, 7.734], [3.076, 8.44, 3.257], [0.816, 5.243, 1.07], [7.574, 6.358, 6.04], [5.518, 7.015, 1.259]], "O": [[10.214, 9.542, 0.569], [1.258, 0.91, 9.368], [9.287, 3.621, 9.952], [4.974, 1.927, 6.431], [5.319, 8.928, 10.139], [5.763, 4.306, 1.249], [7.479, 8.753, 4.711], [5.252, 5.719, 9.464], [0.729, 2.368, 0.807], [0.992, 9.526, 5.386], [7.872, 8.46, 0.601], [5.343, 1.423, 0.502], [1.782, 3.548, 2.87], [2.502, 7.302, 5.909], [10.265, 7.531, 6.171], [9.014, 10.365, 6.623], [2.937, 7.165, 0.439], [10.041, 7.056, 10.295], [5.034, 5.251, 6.807], [9.608, 2.258, 7.87], [7.712, 5.732, 10.365], [2.97, 0.01, 1.204], [8.792, 10.339, 3.011], [5.415, 7.117, 5.025], [7.051, 0.692, 8.277], [1.618, 6.317, 8.409], [1.112, 5.713, 4.237], [3.877, 7.708, 8.171]], "Si": [[1.554, 0.675, 5.413], [6.772, 7.833, 5.801], [6.31, 8.564, 1.065], [7.167, 2.601, 4.462], [2.346, 7.618, 7.538], [2.524, 10.029, 2.871], [9.248, 8.487, 10.094], [5.298, 4.517, 8.188], [1.599, 3.741, 1.225], [2.467, 4.818, 4.094], [7.785, 9.757, 7.758], [2.266, 0.199, 8.18], [9.325, 1.627, 6.351], [6.227, 5.658, 0.464]]}}, "structure_relaxed_by_dft": {"cubic_cell_side_angstrom": 10.401, "positions_angstrom": {"Al": [[4.729, 0.665, 5.176], [4.425, 7.329, 9.824], [3.011, 2.475, 3.673], [1.149, 0.529, 0.738], [10.317, 9.09, 7.055], [0.087, 6.02, 2.755], [8.553, 3.818, 8.348], [3.361, 2.767, 6.742], [9.296, 5.151, 0.497], [10.047, 9.271, 2.393], [7.178, 9.975, 3.594], [4.571, 2.996, 0.768], [6.124, 5.43, 5.484], [5.539, 1.115, 2.316], [3.9, 8.08, 4.932], [9.867, 1.31, 3.429], [0.962, 7.738, 4.748], [4.816, 9.315, 7.57], [0.274, 2.533, 9.331], [4.377, 0.057, 10.347], [1.361, 6.523, 10.282], [3.73, 7.054, 2.16], [9.162, 6.311, 6.683], [6.52, 2.088, 7.34], [5.083, 4.26, 3.02]], "B": [[0.761, 4.974, 8.165], [2.786, 3.757, 9.238], [8.689, 3.901, 2.847]], "N": [[1.536, 9.035, 7.963], [2.176, 1.268, 6.862], [2.92, 0.753, 4.196], [8.944, 5.093, 2.365], [3.851, 0.064, 8.681], [3.704, 5.524, 3.167], [9.04, 8.871, 8.511], [6.325, 4.078, 4.296], [6.555, 8.729, 7.258], [1.416, 3.878, 8.741], [0.082, 7.751, 3.126], [8.518, 2.642, 3.281], [2.95, 3.601, 5.135], [3.874, 3.574, 8.351], [7.829, 2.32, 5.991], [0.109, 1.6, 5.114], [0.91, 0.24, 2.596], [2.997, 3.684, 0.264], [4.409, 2.581, 2.554], [4.32, 9.509, 5.869], [6.25, 1.14, 4.063], [6.73, 3.65, 8.295], [6.001, 9.728, 2.191], [9.823, 5.08, 7.744], [3.101, 8.448, 3.25], [0.811, 5.236, 1.082], [7.573, 6.356, 6.034], [5.528, 7.007, 1.264]], "O": [[10.219, 9.546, 0.569], [1.258, 0.913, 9.368], [9.287, 3.613, 9.962], [4.971, 1.924, 6.424], [5.326, 8.918, 10.137], [5.756, 4.307, 1.241], [7.491, 8.762, 4.719], [5.251, 5.721, 9.458], [0.725, 2.363, 0.811], [0.99, 9.526, 5.393], [7.881, 8.456, 0.614], [5.343, 1.424, 0.495], [1.794, 3.539, 2.869], [2.496, 7.303, 5.904], [10.261, 7.528, 6.186], [9.024, 10.371, 6.643], [2.941, 7.16, 0.439], [10.047, 7.052, 10.309], [5.034, 5.266, 6.808], [9.596, 2.261, 7.87], [7.716, 5.723, 10.346], [2.973, 0.006, 1.2], [8.787, 10.354, 2.995], [5.417, 7.124, 5.023], [7.053, 0.696, 8.286], [1.618, 6.32, 8.412], [1.114, 5.713, 4.242], [3.88, 7.706, 8.167]], "Si": [[1.551, 0.679, 5.413], [6.778, 7.835, 5.804], [6.315, 8.557, 1.066], [7.162, 2.606, 4.455], [2.346, 7.616, 7.539], [2.528, 10.026, 2.871], [9.255, 8.483, 10.099], [5.291, 4.513, 8.181], [1.597, 3.736, 1.226], [2.468, 4.816, 4.099], [7.787, 9.755, 7.77], [2.27, 0.197, 8.181], [9.319, 1.631, 6.342], [6.231, 5.657, 0.456]]}}, "notes_on_the_results": {"known_limit": "Over the 6 cells of amorphous Al₆₀Si₃₂B₈ oxynitride with 50% N, 2 of the 20 B atoms have only two neighbours. The learned potential's fast quench often leaves such atoms, so boron's coordination here, and the properties that depend on it, needn't be a real glass's."}, "run_times": ["melt and quench on the learned potential PET-MAD-S 1.6 (with VASP's single points, to correct its pressure), 6 runs (98 to 100 atoms): 6,327 to 6,947 s each on 4 vCPUs (AMD EPYC).", "r²SCAN+rVV10 relaxation in VASP, 6 runs (98 to 100 atoms): 274 to 588 s each on 16 vCPUs (AMD EPYC).", "r²SCAN response to a field in VASP, 4 runs (98 to 100 atoms): 749 to 913 s each on 16 vCPUs (AMD EPYC).", "r²SCAN+rVV10 force constants in VASP, 4 runs (98 to 100 atoms): 453 to 572 s each on 16 vCPUs (AMD EPYC).", "r²SCAN+rVV10 elastic constants in VASP, 6 runs (98 to 100 atoms): 512 to 801 s each on 16 vCPUs (AMD EPYC, Intel Xeon).", "HSE06 levels in VASP, 4 runs (98 to 100 atoms): 100 to 166 s each on 16 vCPUs (AMD EPYC).", "r²SCAN optical spectrum in VASP, 4 runs (98 to 100 atoms): 390 to 600 s each on 16 vCPUs (AMD EPYC)."]}